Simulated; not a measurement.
{"compound": "Sn(hmds)(C7H11N2)", "formula": "C13H29N3Si2Sn", "g_per_mol": 402.3, "ligands_with_charges_guessed_from_their_bond_lengths": {"hmds": "C[Si](C)(C)[N-][Si](C)(C)C, bound by 1 N", "C7H11N2": "CN(C)Cc1ccc[n-]1, bound by 2 N"}, "crystal": "The start is a measured structure (at 150 K, Parish et al., 2018, doi:10.1039/c8dt00490k; COD 7046171). As it's used here, it's in P2_1/c and is made of molecules, with 4 C13H29N3Si2Sn in a primitive cell.", "method": "Plane-wave PAW DFT in VASP 6.6.1, at 520 eV, without spin–orbit coupling. rev-vdW-DF2 relaxed the crystal, with its cell and in its starting symmetry unless a mode at Γ proved clearly unstable, and the free molecule. r²SCAN-D4, r²SCAN+rVV10 and, in all but the dearest crystals, PBE0-D4 are single points on those structures. The compound is taken to stay this crystal and to evaporate whole: melting, other crystal forms, the loss of a ligand and decomposition weren't calculated, so a value doesn't show that it can be sublimed. Each molecule is in a cube that keeps it over 9 Å from its images, with a dipole correction. The crystal's k-mesh is 2×2×1 for its energies, in a primitive cell of 10.2×12.0×15.3 Å, and repeats over at least 10.5 Å for its relaxation. PBE0's exact exchange is cut off at 7 Å in both phases. No larger or smaller molecule was tried in the vapour. Its vibrations weren't calculated, so it has no vapour pressure, and the crystal's stability is untested.", "known_errors": ["In a check against measurements, rev-vdW-DF2 met our marks for enthalpies and temperatures, but missed our mark for changes between like compounds. They're mostly halides, carbonyls, cyclopentadienyls and β-diketonates, with no amide or alkoxide. Some vibrations, single points and gases' shapes were redone after its first scores.", "On 69 measured crystals the enthalpy's mean error was 13% in rev-vdW-DF2, 13% in r²SCAN-D4, 19% in r²SCAN+rVV10 and 11% in PBE0-D4, with biases of +8%, +3%, +17% and +3%. Part of that is the measurements', as two of one compound differ by 13% on average, in the 39 that have several. In rev-vdW-DF2 the change between 92 like pairs was off by 14 kJ/mol (81% of its mean size), with the right sign in 40 of the 53 changes of 10 kJ/mol or more.", "On 29, the kelvins at which a measured pressure is reached were off by 8%, 12%, 8% and 12%, in that order of methods, and the pressures by a mean 1.0, 1.6, 1.0 and 1.7 powers of ten. For the 16 metal-organics, hypothetical packings included, log10 of the calculated pressure over the measured one averaged +1.2, +1.9, +0.1 and +2.4, and 9 M(acac)3's entropies of sublimation were 12 to 20% too high, which r²SCAN+rVV10's high enthalpies offset.", "Hypothetical packings were off by 24% in 25 enthalpies and 15% in 6 temperatures, in rev-vdW-DF2. The worst temperature, ZrBr4's, was off by -44%.", "A second DFT program, our DFT code, repeated 44 early crystals' static energies on the same structures. It differed by a mean 1.5% in r²SCAN+rVV10, but was always lower in rev-vdW-DF2: by 4 to 7% for compounds with carbon, and by up to 18% for halides.", "In small crystals, 680 eV (six tested) or finer grids (five) moved the static energies by 0.6% at most. Another 3 Å on the least vacuum and the mesh's least repeat (eleven) moved them by up to 0.3%, or 2% in SbI3. A larger cell for the vibrations moved six crystals' entropies by up to 1.6%, and their lowest optical modes by up to 7%, but in 39 whose first cell had forces of over 0.04 eV/Å it moved the entropy by up to 6%, and in 17 of those a low mode by 10 to 58%. ", "For a random 30 early molecules of over 35 atoms, a longer search of the gas's shapes, from another seed, gained at most 0.6 kJ/mol (0.3% of the static energy). "], "spin": {"net_unpaired_electrons": "0", "about": "No other spin of the crystal's own molecule was calculated."}, "sublimation": [{"change": "Sn(hmds)(C7H11N2), crystal → Sn(hmds)(C7H11N2), gas", "static_energy_kJ_per_mol": {"rev-vdW-DF2": 123.7, "r²SCAN-D4": 114.5, "r²SCAN+rVV10": 126.8, "PBE0-D4": 116.8, "range": "12.3 kJ/mol, 10% of their mean size"}, "enthalpy_at_298_K_kJ_per_mol_guessed_as_2RT_less": {"rev-vdW-DF2": 118.8, "r²SCAN-D4": 109.5, "r²SCAN+rVV10": 121.9, "PBE0-D4": 111.8, "range": "12.4 kJ/mol, 11% of their mean size"}}], "parts_of_the_first_static_energy_kJ_per_mol": {"parting_the_rigid_molecules_in_rev-vdW-DF2": 130.0, "their_relaxing_in_the_gas_in_rev-vdW-DF2": -6.3, "the_D4_term_of_r²SCAN-D4": 75.5, "the_D4_term_of_PBE0-D4": 122.1}, "in_rev-vdW-DF2": {"mean_bonds_Å": {"measured": {"Sn–N": 2.232}, "relaxed_crystal": {"Sn–N": 2.271}, "gas": {"Sn–N": 2.256}}, "crystal": {"density_g_per_cm3": 1.442, "short_contacts_between_molecules_Å": {"C···H": 2.61, "H···H": 2.27, "N···H": 2.93, "Sn···C": 3.45}, "space_group": "P2_1/c", "hall_symbol": "-P 2ybc", "cell_Å_and_degrees": [12.048, 10.188, 15.264, 90.0, 98.524, 90.0], "fractional_sites": "Sn 0.1139 0.5713 0.1222; Si 0.2997 0.4460 0.2974; Si 0.3327 0.3889 0.1074; N 0.0815 0.6767 0.2409; N 0.2637 0.4722 0.1835; N 0.2007 0.7899 0.1171; C 0.0083 0.7701 0.3534; C 0.0959 0.8529 0.3319; C 0.0009 0.6644 0.2954; C 0.1385 0.7923 0.2622; C 0.2999 0.7900 0.0713; C 0.1127 0.8767 0.0709; C 0.2310 0.8285 0.2116; C 0.1767 0.4033 0.3551; C 0.3996 0.3024 0.3236; C 0.3745 0.5915 0.3561; C 0.4860 0.4353 0.1190; C 0.3179 0.2040 0.1120; C 0.2701 0.4316 0.9900; H 0.9561 0.7866 0.4048; H 0.1254 0.9447 0.3636; H 0.9440 0.5808 0.2890; H 0.2742 0.7637 0.0014; H 0.3612 0.7180 0.1029; H 0.3395 0.8883 0.0744; H 0.1438 0.9789 0.0705; H 0.0384 0.8740 0.1048; H 0.0898 0.8434 0.0020; H 0.2497 0.9350 0.2170; H 0.3093 0.7755 0.2364; H 0.1248 0.4897 0.3643; H 0.2078 0.3620 0.4210; H 0.1231 0.3288 0.3171; H 0.3565 0.2077 0.3089; H 0.4296 0.3049 0.3956; H 0.4740 0.3041 0.2896; H 0.4429 0.6269 0.3216; H 0.4123 0.5632 0.4239; H 0.3166 0.6738 0.3617; H 0.5306 0.3738 0.0758; H 0.5301 0.4253 0.1872; H 0.4948 0.5385 0.0991; H 0.3623 0.1588 0.1726; H 0.3503 0.1588 0.0550; H 0.2282 0.1783 0.1072; H 0.1830 0.3962 0.9724; H 0.3206 0.3829 0.9448; H 0.2714 0.5375 0.9754"}, "gas": {"Sn(hmds)(C7H11N2)": {"search": "The learned potential OrbMol-v2 relaxed 32 shaken starts, with any groups turned, and no other isomer tried. DFT relaxed the shape that it has in the crystal's start, and the potential's lowest. The second ended lower, by 0.5 kJ/mol.", "ligand_atoms_at_bonding_distance": "Sn has 3 N", "dipole_D": 4.16, "structure_Å": "Sn -0.137 -0.942 -0.806; Si 1.318 1.886 0.378; Si -1.058 2.081 -1.531; N 1.110 -1.577 0.856; N -0.071 1.160 -0.419; N -1.689 -1.392 1.044; C 2.522 -2.724 2.192; C 1.332 -2.458 2.927; C 2.343 -2.185 0.926; C 0.490 -1.757 2.077; C -2.881 -0.532 1.056; C -2.063 -2.815 0.941; C -0.855 -1.153 2.260; C 1.257 3.778 0.364; C 1.486 1.469 2.206; C 2.899 1.368 -0.512; C -0.063 2.833 -2.950; C -2.345 0.984 -2.386; C -2.046 3.430 -0.658; H 3.401 -3.257 2.545; H 1.122 -2.734 3.959; H 3.011 -2.205 0.067; H -3.500 -0.744 0.174; H -2.564 0.521 1.034; H -3.487 -0.715 1.964; H -1.153 -3.431 0.975; H -2.590 -2.991 -0.007; H -2.721 -3.105 1.781; H -1.363 -1.562 3.155; H -0.797 -0.056 2.375; H 1.130 4.236 -0.627; H 2.217 4.139 0.770; H 0.462 4.161 1.023; H 0.580 1.754 2.768; H 2.317 2.070 2.616; H 1.708 0.412 2.408; H 3.044 0.277 -0.469; H 3.787 1.833 -0.053; H 2.869 1.669 -1.572; H -0.723 3.397 -3.631; H 0.416 2.033 -3.539; H 0.731 3.517 -2.615; H -3.023 0.468 -1.688; H -1.905 0.227 -3.053; H -2.973 1.640 -3.013; H -1.413 4.235 -0.259; H -2.627 3.013 0.181; H -2.761 3.885 -1.363"}}}, "run_times": ["r²SCAN single point on a molecule, to choose its spin, in VASP (48 atoms): 55 s on 16 vCPUs (Intel Xeon).", "rev-vdW-DF2 relaxation of a crystal and its cell in VASP (192 atoms): 1,852 s on 16 vCPUs (AMD EPYC).", "single points on a crystal, up to r²SCAN+rVV10, in VASP (192 atoms): 864 s on 16 vCPUs (AMD EPYC).", "single points on a crystal, up to PBE0, in VASP (192 atoms): 4,052 s on 16 vCPUs (AMD EPYC).", "rev-vdW-DF2 single point on a molecule in its crystal's shape, in VASP (48 atoms): 108 s on 16 vCPUs (AMD EPYC).", "a search of a molecule's shapes, with the learned potential OrbMol-v2 (48 atoms): 133 s on 8 vCPUs (AMD EPYC).", "rev-vdW-DF2 relaxation of a molecule in VASP, 2 runs (48 atoms): 650 to 889 s each on 16 vCPUs (Intel Xeon).", "single points on a molecule, up to r²SCAN+rVV10, in VASP (48 atoms): 442 s on 16 vCPUs (AMD EPYC).", "single points on a molecule, up to PBE0, in VASP (48 atoms): 756 s on 16 vCPUs (AMD EPYC)."]}